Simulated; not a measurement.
{"formula": "RbCuNpSe3", "space_group": "Cmcm", "property": "band gap", "method": {"name": "HSE06, without phonons or spin–orbit coupling", "program": "dft", "known_error": "We have no test on such magnets, and in our tests on four magnetic dioxides of actinides HSE06 missed the measured gap by 0.3 eV on average."}, "notes": ["Whether the gap is direct is judged in the zone of the magnetic cell, which is twice as large as the crystal's primitive cell and folds its bands.", "Spin–orbit coupling, which is left out, splits a partly filled f shell, and may change this gap markedly.", "The remaining notes are on the crystal's structure and ground state.", "A partly filled 5f shell has several states in r²SCAN, and a calculation can end in one that is up to 0.1 eV per atom above the lowest, with another gap and another ranking of the magnetic orders.", "The ground state's moments on neptunium are the spins alone, without the orbital moments that spin–orbit coupling brings. The real moments on neptunium, and their order, may be quite different, or they may vanish.", "r²SCAN puts the filled 5f levels of neptunium too high and the empty ones too low, so the real gap may be much wider than r²SCAN's.", "r²SCAN+rVV10 can choose the wrong magnetic order, or give one to a crystal that really has none."], "structure": {"cell": {"a": 4.111, "b": 14.854, "c": 10.657}, "sites": [["Rb", "4c", 0, 0.2569, 0.25], ["Cu", "4c", 0, 0.5347, 0.25], ["Np", "4a", 0, 0, 0], ["Se", "4c", 0, 0.94, 0.25], ["Se", "8f", 0, 0.3756, 0.5605]], "relaxed_in": "r²SCAN+rVV10", "starting_structure": "a calculated one from the Open Quantum Materials Database"}, "values": {"band_gap_eV": 1.89, "gap_type": "indirect, but nearly direct", "least_direct_gap_eV": 1.92, "band_gap_with_spin_orbit_eV": null}, "ground_state": {"method": "r²SCAN+rVV10", "program": "dft", "energy_above_hull_meV_per_atom": 0, "band_gap_eV": 0.95, "band_gap_with_spin_orbit_eV": 0.88, "magnetic_order": "antiferromagnetic"}, "notes_on_the_results": {"notes": ["HSE06 with spin–orbit coupling isn't set up here for magnets. The change that the coupling makes in r²SCAN+rVV10 would leave a gap of 1.82 eV, but what it does to this partly filled shell there needn't hold in HSE06."]}, "run_times": {"this_property": ["HSE06 single point with band energies, 2 runs (24 atoms, 12 k-points, bands at 6 k-points, spin-polarised): 20 to 40 min each on 32 vCPUs (Intel Xeon).", "PBEsol+U single point, with its SCF unconverged (24 atoms, 4 k-points, spin-polarised): 1.8 min on 4 vCPUs (Intel Xeon).", "PBEsol+U single point (24 atoms, 4 k-points, spin-polarised): 8.8 min on 16 vCPUs (Intel Xeon).", "PBEsol+U single point (24 atoms, 4 k-points, spin-polarised): 45 s on 4 vCPUs (Intel Xeon).", "PBEsol+U search for the lowest filling of the orbitals (24 atoms, 4 k-points, spin-polarised, light settings): 9.6 min on 4 vCPUs (Intel Xeon).", "Together these used 35 vCPU-hours."]}}